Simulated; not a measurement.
{"formula": "Ba4CaZr5O15", "space_group": "Cmmm", "property": "effective masses", "method": {"name": "r²SCAN without spin–orbit coupling or phonons, as the bare bands' conductivity masses, averaged over each edge's carriers at 300 K", "program": "The DFT code and BoltzTraP2 26.3.1", "known_error": "In our tests against HSE06 with spin–orbit coupling, r²SCAN's mean masses were 8% off for the electrons of 12 semiconductors and 13% off for the holes of nine, which were mostly too light."}, "notes": ["A carrier's mass is the harmonic mean over directions.", "The distance to the next band is the least at one k-point, among the states within 0.1 eV of the edge.", "The calculated cell is nearly 5 copies of a smaller one. That folds the bands, so the next band can be the same one, brought from another wavevector.", "The remaining notes are on the crystal's structure and ground state.", "The gap in r²SCAN is typically 20 to 30% too narrow, by our tests."], "caution": "The crystal's structure or ground state is in some doubt; see the notes after the results.", "values": {"electron_mass_mₑ": 0.58, "electron_masses_by_direction_mₑ": {"along a": 0.56, "along b": 0.58, "along c": 0.6}, "electron_density_of_states_mass_mₑ": 1.4, "effective_density_of_conduction_states_at_300_K_per_cm3": 4.3e+19, "distance_to_the_next_conduction_band_eV": 0.0, "hole_mass_mₑ": 2.6, "hole_masses_by_direction_mₑ": {"along c": 1.6, "along a": 3.7, "along b": 4.4}, "hole_density_of_states_mass_mₑ": 4.4, "effective_density_of_valence_states_at_300_K_per_cm3": 2.3e+20, "distance_to_the_next_valence_band_eV": 0.0}, "structure": {"cell": {"a": 5.928, "b": 29.563, "c": 4.187}, "sites": [["Ba", "4i", 0, 0.1998, 0], ["Ba", "4i", 0, 0.4012, 0], ["Ca", "2a", 0, 0, 0], ["Zr", "2c", 0.5, 0, 0.5], ["Zr", "4j", 0, 0.0982, 0.5], ["Zr", "4j", 0, 0.3005, 0.5], ["O", "2b", 0.5, 0, 0], ["O", "4f", 0.25, 0.25, 0.5], ["O", "4i", 0, 0.0955, 0], ["O", "4i", 0, 0.3002, 0], ["O", "8q", 0.247, 0.0487, 0.5], ["O", "8q", 0.2493, 0.1493, 0.5]], "relaxed_in": "r²SCAN", "starting_structure": "a calculated one from the Alexandria database"}, "ground_state": {"method": "r²SCAN", "program": "dft", "energy_above_hull_meV_per_atom": 41, "magnetic_order": "none"}, "notes_on_the_results": {"notes": ["Two bands meet at the conduction bottom, to within 5 meV.", "The remaining notes are on the crystal's structure and ground state.", "Another structure of this formula, one from the Materials Project in space group I-42m, lies 12 meV per atom below the crystal."]}, "run_times": {"this_property": ["r²SCAN single point with band energies, 6 runs (25 atoms, 30 k-points): from 11 s (bands at 36 k-points) to 52 s (bands at 320 k-points) on 16 vCPUs, summing to 2.9 min.", "BoltzTraP2, band interpolation and Boltzmann transport (25 atoms, 14 bands, 695 irreducible k-points): 19 s on 4 vCPUs (AMD EPYC).", "Together these used 47 vCPU-minutes."]}}